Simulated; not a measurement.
{"property": "segregation of a dopant, solute or vacancy to a planar fault", "host": "Ag", "host_structure": "fcc", "fault": "coherent twin boundary on (1 1 1)", "guest": "La on a site of Ag", "series": ["Guests on sites of Ag at the coherent twin boundary on (1 1 1) in fcc Ag"], "definition": "A segregation energy is that of the cell with the guest at a site, less that with it at the reference, 7.1 Å from the fault's middle. A negative one means that the fault binds the guest.", "method": "r²SCAN in VASP 6.6.1, with plane waves and PAW, in a fixed periodic cell of 168 sites, in which the faults lie 17 Å apart and the guest 10.1 Å from its images. The learned potential PET-MAD, which knows no charge, relaxed 12 starts, with the guest or its neighbours pushed off each site. r²SCAN relaxed every atom, from each ideal site, with no shake to break a start's symmetry. It took the PAW files Ag and La, and our own optimiser moved the atoms. Any Bader charges are critic2's, on VASP's grid, and any moments are within the PAW spheres. The plane waves had a cutoff of 350 eV, with Gaussian smearing of 0.2 eV, and energies are taken to zero width. It was relaxed on 4×4×1 k-points, and its energy is on 6×6×2. Each final structure was run with and without spin, on the coarser mesh, and the lower state kept. PBEsol and RPBE repeated the main sites as single points on r²SCAN's structures, at 350 and 350 eV. The structures were scaled by 0.987 for PBEsol and 1.026 for RPBE, which brings the pure host to that functional's own volume. There is no spin–orbit coupling, and no vibration or temperature. Neighbours are listed out to 3.54 Å, or to 1.22 times the nearest one's distance if that is more. The clean fault's and the perfect crystal's values are from smaller cells, with their own meshes and cutoffs.", "known_errors": "No segregation energy has been checked directly. The changes that they imply in an intrinsic fault's energy missed their check against four measured alloys of Cu and Ag, with 5 to 10% of solute: all fell, as measured, but the median error was 75% (8 mJ/m²), and the three of Cu fell too far. Wider or longer cells, or denser k-meshes, moved the energies of ten substitutional solutes in nonmagnetic elemental metals by 0.005 eV (5%) on average, and at most by 0.02. Larger cells weren't tried in compounds. A search with three times the starts and no symmetry changed one of 13 cases drawn at random, none of them an interstitial, by over 0.01 eV. That was Ni in TiN, by 0.06, which can leave its site in several directions. A metal's expansion is an estimate, corrected by the finer mesh's stress and a guessed stiffness, and can differ by 0.05 Å from its relaxed structure's. Any checks and tests that are quoted were made in another program, our DFT code, on like cells. On six nonmagnetic solutes in metals, the two programs' segregation energies differed on average by 0.005 eV (6%) in r²SCAN, and 0.006 (9%) in PBEsol and RPBE.", "segregation_energy_on_the_site_nearest_the_fault's_middle_eV": {"r2SCAN": -0.023, "PBEsol": -0.02, "RPBE": -0.023}, "agreement": "The methods agree on the sign. They span 0.003, or 14% of their mean size.", "lowest_site_near_the_fault": {"height_ang": -2.38, "segregation_energy_eV": {"r2SCAN": -0.024, "PBEsol": -0.03, "RPBE": -0.015}}, "sites": [{"height_ang": 0.0, "segregation_energy_eV": {"r2SCAN": -0.023, "PBEsol": -0.02, "RPBE": -0.023}, "r2SCAN": {"without_the_guest": {"stacking": "hexagonal", "neighbours_ang": "6 Ag at 2.904, 6 Ag at 2.909"}, "neighbours_ang": "6 Ag at 3.018, 6 Ag at 3.066", "move_off_the_site_ang": 0.0, "bader_charge_e": 1.4, "segregation_on_the_coarser_mesh_eV": -0.026}}, {"height_ang": -2.38, "segregation_energy_eV": {"r2SCAN": -0.024, "PBEsol": -0.03, "RPBE": -0.015}, "r2SCAN": {"without_the_guest": {"stacking": "cubic", "neighbours_ang": "9 Ag at 2.904, 3 Ag at 2.909"}, "neighbours_ang": "6 Ag at 3.016, 3 Ag at 3.052, 3 Ag at 3.059", "move_off_the_site_ang": 0.01, "bader_charge_e": 1.4, "segregation_on_the_coarser_mesh_eV": -0.022}}, {"height_ang": -4.75, "segregation_energy_eV": {"r2SCAN": 0.002}, "r2SCAN": {"without_the_guest": {"stacking": "cubic", "neighbours_ang": "12 Ag at 2.905"}, "neighbours_ang": "6 Ag at 3.016, 6 Ag at 3.056", "move_off_the_site_ang": 0.0, "bader_charge_e": 1.4, "segregation_on_the_coarser_mesh_eV": 0.0}}, {"height_ang": -7.12, "role": "the reference", "stands_at_eV": 0.0, "r2SCAN": {"without_the_guest": {"stacking": "cubic", "neighbours_ang": "12 Ag at 2.905"}, "neighbours_ang": "6 Ag at 3.016, 6 Ag at 3.056", "move_off_the_site_ang": 0.0, "bader_charge_e": 1.4}}], "clean_fault_r2SCAN": {"energy_mJ_per_m2": 9.3, "expansion_along_the_normal_ang": 0.01, "volume_for_each_site_ang3": 17.33}, "perfect_crystal_r2SCAN": {"space_group": "Fm-3m (225)", "unstrained_cell_to_which_the_indices_refer": {"a_ang": 4.106, "b_ang": 4.106, "c_ang": 4.106, "alpha": 90.0, "beta": 90.0, "gamma": 90.0}, "bulk_modulus_at_fixed_shape_and_sites_GPa": 103}, "structures_r2SCAN": {"about": "The atoms are those nearest the guest, in Å from it, with z along the fault's normal.", "cell_ang": [[8.711, -5.029, 0.0], [0.0, 10.058, 0.0], [0.0, 0.0, 33.229]], "at_a_height_of_0.0_ang": ["La 0.000 0.000 0.000", "Ag 1.545 2.593 0.000", "Ag 3.018 0.042 0.000", "Ag -1.473 -2.635 0.000", "Ag 1.473 -2.635 0.000", "Ag -3.018 0.042 0.000", "Ag -1.545 2.593 0.000", "Ag 1.517 0.876 -2.516", "Ag 1.517 0.876 2.516", "Ag 0.000 -1.752 -2.516", "Ag 0.000 -1.752 2.516", "Ag -1.517 0.876 -2.516", "Ag -1.517 0.876 2.516", "Ag -2.861 -1.652 -2.369", "Ag -2.861 -1.652 2.369", "Ag 2.861 -1.652 -2.369", "Ag 2.861 -1.652 2.369", "Ag 0.000 3.304 -2.369", "Ag 0.000 3.304 2.369", "Ag -4.320 -2.494 0.000", "Ag 0.000 4.988 0.000", "Ag 4.320 -2.494 0.000", "Ag 1.444 -4.226 -2.408", "Ag 1.444 -4.226 2.408", "Ag -2.938 3.364 -2.408", "Ag -2.938 3.364 2.408", "Ag -1.456 -0.841 -4.810", "Ag -1.456 -0.841 4.810", "Ag 1.456 -0.841 -4.810", "Ag 1.456 -0.841 4.810"], "at_the_reference": ["La 0.000 0.000 0.000", "Ag 1.508 2.612 -0.001", "Ag 3.016 0.000 -0.001", "Ag -1.508 -2.612 -0.001", "Ag 1.508 -2.612 -0.001", "Ag -3.016 0.000 -0.001", "Ag -1.508 2.612 -0.001", "Ag -1.517 -0.876 2.503", "Ag 1.517 -0.876 2.503", "Ag 0.000 1.752 2.503", "Ag 1.517 0.876 -2.504", "Ag 0.000 -1.752 -2.504", "Ag -1.517 0.876 -2.504", "Ag 2.876 1.661 2.379", "Ag 0.000 -3.321 2.379", "Ag -2.876 1.661 2.379", "Ag -2.876 -1.661 -2.380", "Ag 2.876 -1.661 -2.380", "Ag 0.000 3.321 -2.380", "Ag -4.355 -2.515 -0.001", "Ag 0.000 5.029 -0.001", "Ag 4.355 -2.515 -0.001", "Ag 2.928 -3.364 2.404", "Ag -1.450 4.217 2.404", "Ag 1.449 -4.218 -2.405", "Ag -2.928 3.364 -2.405", "Ag 1.455 0.840 4.801", "Ag 0.000 -1.681 4.801", "Ag -1.455 0.840 4.801", "Ag -1.456 -0.840 -4.803"]}, "run_times": ["r²SCAN relaxation of the perfect crystal, in VASP (1 atoms): 360 s on 16 vCPUs (AMD EPYC).", "r²SCAN relaxation of a fault, with single points of it and of the perfect crystal, in VASP (14 atoms): 1,988 s on 32 vCPUs (AMD EPYC).", "a search of a guest's sites and forms on the learned potential PET-MAD (168 atoms): 52 s on 16 vCPUs (AMD EPYC).", "r²SCAN runs of the wide cell without a guest, in VASP, 2 runs (168 atoms): 5,586 to 20,328 s each on 32 vCPUs (AMD EPYC, Intel Xeon).", "r²SCAN relaxation and single point of a guest at one site, in VASP, 4 runs (168 atoms): 15,856 to 26,857 s each on 32 vCPUs (AMD EPYC, Intel Xeon).", "PBEsol search for the perfect crystal's volume, in VASP (1 atoms): 79 s on 16 vCPUs (AMD EPYC).", "PBEsol single points on r²SCAN's structures, in VASP, 3 runs (168 atoms): 16,386 to 19,842 s each on 32 vCPUs (AMD EPYC).", "RPBE search for the perfect crystal's volume, in VASP (1 atoms): 108 s on 16 vCPUs (AMD EPYC).", "RPBE single points on r²SCAN's structures, in VASP, 3 runs (168 atoms): 11,214 to 23,978 s each on 32 vCPUs (AMD EPYC, Intel Xeon)."]}